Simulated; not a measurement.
{"formula": "MgZnSeS", "space_group": "P3m1", "property": "point defect", "of": {"defect": "Mg vacancy"}, "method": {"name": "r²SCAN supercell at one k-point, searched from several starting structures in PBEsol, corrected for its size, and set against HSE06's band edges", "program": "VASP 6.6.1, with our DFT code for the band edges and the permittivity, and pydefect 0.10.1 for the correction", "known_error": "This sort of defect wasn't checked systematically, but donors' levels deeper than 0.1 eV were 0.4 eV from measured ones on average, and anion vacancies' 0.6 eV, and localised holes were up to 0.8 eV too deep; formation energies were 0.5 eV off for Schottky and Frenkel pairs, nearly all in halides, and a like calculation of neutral oxygen vacancies was 0.8 eV off."}, "notes": ["Charges from +4 to −2 were calculated, in a supercell of 48 atoms whose images lie 10.4 Å apart. There, at one mean-value k-point, away from Γ, VASP relaxed 42 defect structures with PBEsol, and then, with r²SCAN, the best at each charge that the defect held. A relaxation stops, often at its first step in the second functional, once it is predicted to gain under 4 meV more in the first or 8 meV in the second, and that gain is counted. One that runs out of steps may have up to 50 meV left. The size correction (after Kumagai and Oba) uses a static permittivity of 7.8 to 8.2 by axis.", "At a charge of 0 or above, the vacancy's holes can bond the anions around it in many ways. So further starting structures brought those anions together, or moved one towards the empty site. The most promising new structures, if any, were also relaxed in r²SCAN, and count where it finds them clearly lower. A still lower one isn't ruled out.", "The remaining notes are on the crystal's structure and ground state.", "The gap in r²SCAN is typically 20 to 30% too narrow, by our tests."], "caution": "Some of these results are doubtful; see the notes after them.", "structure": {"cell": {"a": 3.995, "c": 6.586}, "sites": [["Mg", "1a", 0, 0, 0], ["Zn", "1b", "1/3", "2/3", 0.4793], ["Se", "1b", "1/3", "2/3", 0.8512], ["S", "1a", 0, 0, 0.3727]], "relaxed_in": "r²SCAN", "starting_structure": "a calculated one from the Open Quantum Materials Database"}, "values": {"host_band_gap_eV": 2.86, "stable_charges": null, "transition_levels": [{"charges": "0/-1", "above_valence_band_eV": null, "below_conduction_band_eV": null}, {"charges": "-1/-2", "above_valence_band_eV": 1.92, "below_conduction_band_eV": 0.94, "kind": "hole localised at the defect"}], "formation_energy_with_fermi_level_at_valence_band_top_eV": {"+3": 0.8, "+2": 0.83, "0": null, "-1": 2.77, "-2": 4.69}, "formation_energy_with_fermi_level_in_mid_gap_eV": 1.34, "growth_for_these_energies": {"favours_the_defect": "most", "chemical_potentials_from_elements_at_0_K_eV": {"Mg": -3.09}, "in_equilibrium_with": ["the phases into which the crystal would decompose, in its place", "elemental Se", "solid MgS from the Materials Project", "solid ZnSe from the Materials Project", "solid ZnS from the Materials Project"]}, "opposite_growth": {"chemical_potentials_from_elements_at_0_K_eV": {"Mg": -1.24}, "in_equilibrium_with": ["the phases into which the crystal would decompose, in its place", "elemental Zn", "solid ZnSe from the Materials Project", "solid MgSe from the Materials Project"], "adds_to_formation_energy_eV": 1.85}, "unpaired_electrons": {"-1": 1, "-2": 0}, "capture_of_a_carrier": {"charge_before": -1, "captures": "electron", "zero_phonon_line_eV": 0.94, "relaxation_energy_eV": 0.39, "mean_phonon_energy_meV": 29, "huang_rhys_factor": 13.4, "classical_barrier_to_nonradiative_capture_eV": 0.19, "emission_peak_if_radiative_eV": 0.55, "emission_width_at_300_K_eV": 0.35}}, "ground_state": {"method": "r²SCAN", "program": "our DFT code", "energy_above_hull_meV_per_atom": 86, "magnetic_order": "none"}, "notes_on_the_results": {"notes": ["Aligned by the mean electrostatic potential, HSE06's valence-band top lies 0.37 eV below r²SCAN's, and its conduction-band bottom 0.18 eV above r²SCAN's, whose gap is 2.31 eV with the supercell's settings. Unless it is said below, a deep level stays put while those edges move, so its depth changes by that edge's shift.", "The level (0/−1) isn't given: a further hole may well be held like the one before it, but this method can't show how deeply. At the level (−1/−2) the hole is localised on a single Se (one with 2 Mg and 1 Zn neighbours). Its energy is taken from the orbital that it empties, in the distorted cell with that orbital filled, since r²SCAN would spread it out, and moves with the valence-band top from r²SCAN to HSE06.", "At a charge of −2, its nearest S (at first 2.45 Å away) moves by under 0.05 Å on average, and its 3 nearest Se (at first 2.51 Å away) move about 0.2 Å inwards. At a charge of +2, one Se atom nearby moves 3.0 Å, into the empty site, and then has 2 Se at 2.50 Å and 1 S at 2.62 Å. At a charge of +3, with one unpaired electron and 69% of the atoms' spin on one S and one Se, one Se atom nearby moves 2.5 Å, into the empty site, and then has 2 Se at 2.41 Å and 1 S at 2.63 Å. At a charge of −1 the defect has the localised hole. 64% of its orbital is on one Se, with 16% in all on two more Se nearby. The first Se's bond to Zn, of 2.38 Å, lengthens by 0.10 Å, and its 2 bonds to Mg, of 2.46 Å, lengthen by 0.10 Å.", "These energies put the crystal 86 meV per atom above its competing phases of other formulas, so it is taken as level with them, which narrows the chemical potentials' range or fixes them.", "At a charge of −1 the defect can capture an electron from the conduction-band bottom, which frees 0.94 eV. The atoms then move, by 3.4 amu^½ Å in mass-weighted distance, and give 0.39 eV to phonons, so the emission peaks at 0.55 eV. Of that relaxation, 0.11 eV is the correction for the cell's size, mostly for the ions' polarisation beyond it. The motion and its forces are only those within the cell. By the forces that set off that motion, the phonons' mean energy is 29 meV, and so the Huang–Rhys factor is 13. That makes the band 0.25 eV wide at half its height in the cold, and 0.35 eV at 300 K. The two states' parabolas cross 0.19 eV up, which is the classical barrier to capture without light. Any error in HSE06's gap passes into these energies. Stiff modes rule the phonons' mean energy, so the Huang–Rhys factor is a lower bound. In our tests in GaN, this method's emission peaks were 0.15 to 0.9 eV too low.", "These further numbers aren't settled. A state at a charge of 0 isn't counted, since this method can't put a further, loosely held hole on the same footing as the trapped first one. If it is counted, then by r²SCAN's own states, at +4, +3, +2, +1, 0, −1 and −2, without the trapped one, (+2/0) lies 0.63 eV above the valence-band top, and (0/−1) lies 0.99 eV above the valence-band top.", "Whether a charge more positive than 0 is stable isn't known, since that turns on an energy that this method can't give.", "These numbers aren't settled, and are only for information. The charges that came out stable are +3, +2, −1 and −2. With the Fermi level at the valence-band top, the formation energy came out at 1.18 eV at a charge of +4, 1.62 eV at +1 and 2.52 eV or less at 0. A bound isn't a run's energy, but that of the next charge with a weakly bound carrier added. Counted from the valence-band top, the runs put the level (+3/+2) at 0.03 eV and the level (+2/−1) at 0.65 eV.", "With the Fermi level less than 0.51 eV below the conduction-band bottom its energy is below zero, so it would form until it had pushed the Fermi level back. No growth is in equilibrium with so unstable a crystal. Its own atoms' chemical potentials are on average 0.09 eV higher than those that are used, and one element's may be many times that, which would shift the formation energies, but not the levels.", "At a charge of +2 and +3 it has in effect become Se on Mg's site beside a vacancy of Se. No barrier to that change was calculated, so a plain vacancy may persist, with other levels. Only the nearest neighbours are listed, so longer bonds may be left out. HSE06 often makes so wide a gap too narrow, by a few tenths of an eV or, in the widest, by over 2 eV, so levels may lie further from one edge or both than is given, and one just inside the true gap may be missed. The edges' error also passes into the formation energies of charged states, and of those with a shallow or localised carrier."]}, "run_times": {"this_property": ["Our DFT code, r²SCAN single point (4 atoms, 144 k-points): 6 s on 4 vCPUs (AMD EPYC).", "Our DFT code, HSE06 single point (4 atoms, 144 k-points): 11 s on 16 vCPUs (AMD EPYC).", "Our DFT code, r²SCAN single point with band energies (4 atoms, 243 k-points, bands at 4 k-points): 6 s on 4 vCPUs (AMD EPYC).", "Our DFT code, r²SCAN DFPT Γ-point phonons, permittivity and Born charges with their ground state (4 atoms, 196 k-points, further k-points of its own for the field's response): 20 s on 4 vCPUs (AMD EPYC).", "pydefect, finite-size charge corrections, 46 runs: 2 to 4 s each on 4 vCPUs, summing to 2.1 min.", "Its runs, timed or not, include those on the perfect crystal, and any on an element, but not those behind its hull of competing phases."]}}